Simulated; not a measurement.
{"formula": "C16H14Cu2I2S2", "space_group": "P-1", "property": "relaxed structure and formation energy", "method": {"name": "r²SCAN+rVV10", "program": "dft", "known_error": "On molecular and organic crystals with hydrogen in our tests, none with a Hubbard U, it put 14 formation energies 0.1 eV per atom below their measured enthalpies, and made volumes 5% too small, on average. Its competing phases and elements may have used any of our builds. Put on one zero, their energies agreed within 0.13 meV per atom in nine of ten, but about one magnetic run in fifty ended in another state."}, "notes": ["The values with spin–orbit coupling rest on a further run, with no atom moved. All the others leave it out.", "The hull is built from a list of measured and predicted phases of these elements, in the same method. Most of those were relaxed by a learned potential and then loosely by DFT, which in a few left the potential's cell as it was.", "In our tests the cohesive energies of 22 transition metals missed by 0.4 eV per atom on average, and a compound carries its elements' errors in proportion.", "The formation energy leaves out zero-point energy, which matters with so much hydrogen.", "An organic compound can lie far above the hull and still keep, since its bonds change only over high barriers.", "The groups are judged by their atoms' distances, and leave out bonds to metals.", "A label such as Cu1 counts that element's sites, in the structure's order.", "Our list of phases has no other structure of this formula, so none was compared.", "r²SCAN binds monovalent Cu in halides too weakly against divalent Cu and the metal, by 0.3 to 0.5 eV for each Cu atom in our tests against measurement. So it makes the real CuCl, CuBr and CuI unstable, and halides with less Cu too stable.", "r²SCAN+rVV10 puts Cu's and Ag's filled d levels too high, so such a compound's gap is typically 0.6 to 1.1 eV too narrow, and can close."], "caution": "Some of these results are doubtful; see the notes after them.", "structure": {"cell": {"a": 7.207, "b": 12.158, "c": 12.431, "alpha": 116.9, "beta": 106.69, "gamma": 95.01}, "sites": [["Cu", "2i", 0.0913, 0.4863, 0.0974], ["Cu", "2i", 0.399, 0.3866, 0.9472], ["C", "2i", 0.0094, 0.5152, 0.4615], ["C", "2i", 0.0334, 0.5485, 0.3679], ["C", "2i", 0.0495, 0.1819, 0.1606], ["C", "2i", 0.0913, 0.8996, 0.6173], ["C", "2i", 0.1251, 0.3139, 0.2385], ["C", "2i", 0.1282, 0.8957, 0.5121], ["C", "2i", 0.1664, 0.102, 0.1784], ["C", "2i", 0.2058, 0.997, 0.7426], ["C", "2i", 0.2807, 0.9897, 0.5327], ["C", "2i", 0.3168, 0.3654, 0.3339], ["C", "2i", 0.357, 0.1527, 0.2743], ["C", "2i", 0.3609, 0.0896, 0.7631], ["C", "2i", 0.3984, 0.0863, 0.6575], ["C", "2i", 0.4312, 0.2843, 0.3513], ["C", "2i", 0.4491, 0.1718, 0.028], ["C", "2i", 0.4855, 0.0515, 0.011], ["H", "2i", -0.0289, 0.828, 0.6028], ["H", "2i", 0.0712, 0.3967, 0.651], ["H", "2i", 0.1012, 0.8572, 0.9119], ["H", "2i", 0.0354, 0.8224, 0.4141], ["H", "2i", 0.108, -0.0007, 0.1185], ["H", "2i", 0.1843, 0.6048, 0.3982], ["H", "2i", 0.1747, 0.9983, 0.8229], ["H", "2i", 0.2928, 0.1738, 0.0145], ["H", "2i", 0.3071, -0.0113, 0.4507], ["H", "2i", 0.378, 0.4676, 0.3933], ["H", "2i", 0.4477, 0.0904, 0.2883], ["H", "2i", 0.4185, 0.6757, 0.5763], ["H", "2i", 0.4584, 0.7487, 0.8755], ["H", "2i", 0.5183, 0.1589, 0.6735], ["S", "2i", 0.0301, 0.5909, 0.7942], ["S", "2i", 0.4788, 0.7858, 0.0806], ["I", "2i", -0.0025, 0.7012, 0.1398], ["I", "2i", 0.5052, 0.459, 0.8011]], "relaxed_in": "r²SCAN+rVV10", "before_relaxation": {"source": "a measured one from the Crystallography Open Database", "space_group": "P-1", "cell": {"a": 7.386, "b": 12.292, "c": 12.526, "alpha": 115.97, "beta": 106.72, "gamma": 94.8}, "sites": [["Cu", "2i", 0.1148, 0.4867, 0.1009], ["Cu", "2i", 0.3817, 0.3851, 0.9429], ["C", "2i", 0.0113, 0.5128, 0.4611], ["C", "2i", 0.0436, 0.5442, 0.3679], ["C", "2i", 0.055, 0.1843, 0.1637], ["C", "2i", 0.1103, 0.9008, 0.6132], ["C", "2i", 0.1287, 0.3113, 0.2438], ["C", "2i", 0.1459, 0.9042, 0.5129], ["C", "2i", 0.1626, 0.102, 0.1807], ["C", "2i", 0.2155, 0.9943, 0.7371], ["C", "2i", 0.2875, 0.9998, 0.5352], ["C", "2i", 0.3096, 0.355, 0.3383], ["C", "2i", 0.3402, 0.1457, 0.2772], ["C", "2i", 0.3604, 0.0901, 0.7601], ["C", "2i", 0.3972, 0.0927, 0.6583], ["C", "2i", 0.4119, 0.2707, 0.3551], ["C", "2i", 0.4399, 0.1664, 0.0202], ["C", "2i", 0.4837, 0.0492, 0.0078], ["H", "2i", 0.0154, 0.8357, 0.5981], ["H", "2i", 0.0346, 0.3985, 0.6407], ["H", "2i", 0.0664, 0.8459, 0.9014], ["H", "2i", 0.0745, 0.8418, 0.4299], ["H", "2i", 0.1137, 0.0166, 0.1262], ["H", "2i", 0.1794, 0.5868, 0.399], ["H", "2i", 0.189, 0.9928, 0.8047], ["H", "2i", 0.3011, 0.1588, 0.0014], ["H", "2i", 0.3098, 0.0023, 0.4668], ["H", "2i", 0.3629, 0.4403, 0.3905], ["H", "2i", 0.4111, 0.0904, 0.2895], ["H", "2i", 0.4677, 0.6997, 0.579], ["H", "2i", 0.4925, 0.7683, 0.8924], ["H", "2i", 0.4944, 0.1561, 0.6727], ["S", "2i", 0.0163, 0.5908, 0.7883], ["S", "2i", 0.4894, 0.7891, 0.0852], ["I", "2i", 0.003, 0.6951, 0.1371], ["I", "2i", 0.4961, 0.4663, 0.8048]]}}, "values": {"formation_energy_eV_per_atom": 0.037, "energy_above_hull_meV_per_atom": 194, "cohesive_energy_eV_per_atom": 4.78, "band_gap_eV": 2.64, "gap_is_direct": false, "least_direct_gap_eV": 2.65, "density_g_per_cm3": 2.4, "volume_Å3_per_atom": 12.5, "magnetic_order": "none", "formation_energy_with_spin_orbit_eV_per_atom": 0.038, "band_gap_with_spin_orbit_eV": 2.57, "least_direct_gap_with_spin_orbit_eV": 2.61, "covalent_groups_of_non_metals_per_formula_unit": {"C16H14S2": 1}, "dimensions_of_bonding": 3, "is_polar": false, "nearest_neighbours_Å": {"C–H": 1.08, "C–C": 1.21, "C–S": 1.77, "Cu–S": 2.27, "Cu–I": 2.6}, "neighbours": {"Cu1 and Cu2": "1 S at 2.27 Å, 1 Cu at 2.52 to 2.59 Å and 3 I at 2.60 to 2.70 Å [CuSI₃ tetrahedron, angles 103 to 123°]", "C1 and C16": "2 C (1 at 1.21 and 1 at 1.44 Å) (176 to 178° apart)", "C2 and C15": "2 H at 1.09 Å (107° apart), 1 C at 1.44 Å and 1 S at 1.83 to 1.84 Å (C–C–S 112 to 113°)", "C3, C4, C6, C7, C8, C9, C10, C11, C13 and C14": "1 H at 1.08 to 1.09 Å and 2 C at 1.39 to 1.40 Å (C–C–C 119 to 121°)", "C5 and C12": "2 C at 1.39 to 1.40 Å (120° apart) and 1 S at 1.77 Å", "H1, H2, H3, H4, H5, H6, H7, H8, H9, H10, H11, H12, H13 and H14": "1 C at 1.08 to 1.09 Å", "S1 and S2": "2 C at 1.77 to 1.84 Å (103° apart) and 1 Cu at 2.27 Å", "I1 and I2": "3 Cu at 2.60 to 2.70 Å"}, "lowest_mixture_of_other_formulas": [{"formula": "CH4", "space_group": "I-43m", "share_of_atoms": 0.486, "formation_energy_eV_per_atom": -0.258, "structure_is_from": "the Materials Project"}, {"formula": "C", "share_of_atoms": 0.347}, {"formula": "CuS2", "space_group": "Pnnm", "share_of_atoms": 0.083, "formation_energy_eV_per_atom": -0.214, "structure_is_from": "the Materials Project"}, {"formula": "Cu3I4", "space_group": "P-43m", "share_of_atoms": 0.065, "formation_energy_eV_per_atom": -0.217, "structure_is_from": "OQMD"}, {"formula": "I2", "share_of_atoms": 0.018}], "energy_above_that_mixture_meV_per_atom": 194}, "measured": ["Measured at an unlisted temperature: a = 7.386 Å, b = 12.292 Å, c = 12.526 Å, α = 115.97°, β = 106.72° and γ = 94.80° (Bai et al., Dalton transactions, 2018; COD 7047681). The relaxed volume is 5.2% smaller. In the measured cell, the relaxed fractional coordinates put every atom but H within 0.24 Å of its measured place, and every H within 0.44 Å. A measured place of H is often rough, above all where it was found with X-rays, which hardly see H and put it too near the atom that it is bonded to. One Cu atom's nearest Cu in the measured crystal lies at 2.78 Å, and in the relaxed one those two lie 2.59 Å apart. Either the calculation or the measurement may be at fault, since published coordinates are often much less sure than the cell."], "notes_on_the_results": {"notes": ["DFT reaches this structure both by itself and after a learned potential has taken the relaxation's first steps. No distortion of lower symmetry was looked for, except any that an order of spins or orbitals brings, so the crystal may be unstable against one.", "Its volume ends 5% smaller than in the measured structure from which it began.", "Through its 1 S and 3 I, each Cu shares edges with 2 Cu, and corners with 2 Cu (Cu–I–Cu 98 to 103°). That count leaves out C.", "The formation energy is relative to fcc Cu, graphite, H₂ molecules, orthorhombic S₈ and solid I₂.", "No moments survive from a start with parallel spins.", "The band gap is indirect, from the zone-boundary point k = (0.5, −0.5, 0) to the zone-boundary point k = (0.5, 0, 0). At their nearest, the two edges' k-points lie 0.30 Å⁻¹ apart. The least direct gap lies at the zone-boundary point k = (0.5, −0.5, 0). Here k is in the reciprocal axes of the conventional cell."]}, "run_times": {"relaxation_and_ground_state": ["The learned potential PET-MAD, first guess at the structure, which DFT may not use (72 atoms): 62 s on 4 vCPUs (AMD EPYC).", "r²SCAN+rVV10 single point, 4 runs (72 atoms): from 13 s (12 k-points, spin-polarised) to 25 s (45 k-points) on 16 vCPUs, summing to 65 s.", "r²SCAN+rVV10 relaxation, 2 runs (72 atoms, 12 k-points): 25 s (10 steps) and 28 s (9 steps) on 16 vCPUs (AMD EPYC).", "r²SCAN+rVV10 single point with band energies, 3 runs (72 atoms, 12 k-points): from 15 s (bands at 15 k-points) to 2.0 min (bands at 84 k-points) on 16 vCPUs, summing to 3.6 min.", "r²SCAN+rVV10+SOC single point with band energies (72 atoms, 12 k-points, bands at 13 k-points): 61 s on 16 vCPUs (Intel Xeon).", "Together these used 1.8 vCPU-hours."]}}